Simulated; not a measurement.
{"formula": "CoNb2O6", "space_group": "Pbcn", "property": "the electronic and static permittivities, Born charges and optical vibrations at Γ", "method": {"name": "the dielectric response, starting from the crystal as relaxed in r²SCAN0", "program": "our DFT code", "run_in": "r²SCAN, with HSE06's ε∞", "as_run": ["A magnet's response isn't set up here in r²SCAN0, so the crystal was relaxed again in r²SCAN. Its cell is then 0.8% larger, and its gap on the k-mesh is 1.46 eV."], "in_general": "Perturbation theory gives the electronic permittivity and, except in most magnets, the Born charges. Where it can't take the ground state's functional, another stands in. Harmonic vibrations give the ions' part. Against measurements, r²SCAN's electronic permittivity was typically 5% off (HSE06's 2%), at worst 31% high or 66% low, and the top frequency 3%. Across 120 crystals, r²SCAN's static permittivity was typically 4% off below 20, and 21% above. Our DFT code gives the electrons' response and force constants. A repeat uses VASP. Our own scripts take slopes where runs give only forces or Berry phases, impose symmetry and sum rules, find the modes, and apply Gonze and Lee's formulas.", "caveats": ["Our DFT code calculated the vibrations at Γ and the Born charges in r²SCAN, from the forces and the Berry phases with atoms moved, for the relaxed crystal, in its magnetic order. Perturbation theory here doesn't take that functional with spin, so the electronic permittivity is HSE06's, on the same structure. In our tests HSE06's electronic permittivity was 5% below the measured one in MnO, and 7 to 25% below PBEsol+U's in four oxides."]}, "notes": ["A magnet's response isn't set up here in r²SCAN0, so the crystal was relaxed again in r²SCAN. Its cell is then 0.8% larger, and its gap on the k-mesh is 1.46 eV.", "Our DFT code calculated the vibrations at Γ and the Born charges in r²SCAN, from the forces and the Berry phases with atoms moved, for the relaxed crystal, in its magnetic order. Perturbation theory here doesn't take that functional with spin, so the electronic permittivity is HSE06's, on the same structure. In our tests HSE06's electronic permittivity was 5% below the measured one in MnO, and 7 to 25% below PBEsol+U's in four oxides."], "structure": {"cell": {"a": 14.095, "b": 5.703, "c": 5.017}, "sites": [["Co", "4c", 0, 0.1598, 0.25], ["Nb", "8d", 0.1599, 0.3186, 0.7497], ["O", "8d", 0.0793, 0.1191, 0.9062], ["O", "8d", 0.0965, 0.3952, 0.427], ["O", "8d", 0.2443, 0.3751, 0.0788]], "relaxed_in": "r²SCAN0", "starting_structure": "a measured one from the Crystallography Open Database"}, "values": {"electronic_permittivity": "5.02 (in HSE06, on the structure from r²SCAN)", "static_permittivity": 24.5, "refractive_index": "2.24 (in HSE06, on the structure from r²SCAN)", "birefringence": "0.121 (in HSE06, on the structure from r²SCAN)", "lowest_optical_vibration_at_Γ_in_cm⁻¹": "74 (in r²SCAN)", "highest_vibration_at_Γ_without_the_longitudinal_shift_in_cm⁻¹": "852 (in r²SCAN)", "highest_vibration_at_Γ_with_the_longitudinal_shift_in_cm⁻¹": 866}, "notes_on_the_results": {"notes": ["Electronic permittivity ε∞, with the ions held: 4.95 along a, 4.79 along b and 5.33 along c, with a mean of 5.02. Well below the gap and above the vibrations, the mean gives a refractive index of 2.240, and the birefringence is 0.121.", "Born charges in e, as means over directions: Co +2.58 (principal values +2.31, +2.33 and +3.10), Nb +6.38 (principal values +5.47, +6.26 and +7.40), O1 −2.24 (principal values −4.19, −1.42 and −1.12), O2 −2.60 (principal values −4.23, −2.47 and −1.10), O3 −2.82 (principal values −4.92, −2.53 and −1.03).", "Static permittivity, with the ions free and the cell held: 18.6 along a, 20.9 along b and 34.0 along c, with a mean of 24.5. Of the 19.5 that the ions add to the mean, 3.55 comes from the vibration at 221 cm⁻¹ (kinetic energy 74% O and 26% Nb), 2.66 from that at 235 cm⁻¹ (49% O, 36% Nb and 14% Co) and 2.42 from that at 250 cm⁻¹ (52% O and 41% Nb). The lowest vibration that adds 0.1 or more is at 126 cm⁻¹ (79% Nb and 16% Co), and adds 0.79. The polar vibrations' mean frequency, weighted by what each adds and taken over inverse squares, is 230 cm⁻¹.", "Optical vibrations at Γ, without the longitudinal shift, run from 74 to 852 cm⁻¹, and number 105. The lowest one's kinetic energy is 77% Nb and 23% O, and the highest one's 86% O and 14% Nb. With the field that a long polar wave brings, the highest frequency in any direction is 866 cm⁻¹.", "For comparison, the crystal was relaxed again and calculated wholly in PBEsol, with a U of 3.32 eV on Co. Its volume there is 0.3% smaller. That gives a mean electronic permittivity of 6.04 and a static one of 25.5, with the lowest vibration at 73 cm⁻¹."]}, "run_times": {"this_calculation": ["Our DFT code, r²SCAN single point (36 atoms, 24 k-points, spin-polarised): 94 s on 4 vCPUs (Intel Xeon).", "Our DFT code, r²SCAN single point (36 atoms, 100 k-points, spin-polarised): 56 s on 16 vCPUs (Intel Xeon).", "Our DFT code, r²SCAN relaxation (36 atoms, 24 k-points, spin-polarised, 7 steps): 26 s on 16 vCPUs (Intel Xeon).", "Our DFT code, r²SCAN single point with band energies, 2 runs (36 atoms, 100 k-points, spin-polarised): 32 s (bands at 11 k-points) and 44 s (bands at 48 k-points) on 16 vCPUs (AMD EPYC).", "Our DFT code, r²SCAN finite-difference Γ-point phonons with their ground state (36 atoms, 60 k-points, spin-polarised): 29 min on 16 vCPUs (AMD EPYC).", "Our DFT code, r²SCAN single point with Berry-phase polarisation, 28 runs (36 atoms, 168 k-points, spin-polarised): 4.5 to 72 min each on 16 vCPUs, summing to 12 h.", "Our DFT code, HSE06 single point (36 atoms, 24 k-points, spin-polarised): 6.0 min on 16 vCPUs (Intel Xeon).", "Our DFT code, HSE06 DFPT permittivity and Born charges with their ground state (36 atoms, 24 k-points, spin-polarised): 69 min on 32 vCPUs (Intel Xeon).", "Our DFT code, PBEsol+U single point, 2 runs (36 atoms, 24 k-points, spin-polarised): 64 s to 1.8 min each on 4 vCPUs (Intel Xeon).", "Our DFT code, PBEsol+U single point (36 atoms, 100 k-points, spin-polarised): 24 s on 16 vCPUs (Intel Xeon).", "Our DFT code, PBEsol+U search for the lowest filling of the orbitals (36 atoms, 9 k-points, spin-polarised, light settings): 8.2 min on 4 vCPUs (Intel Xeon).", "Our DFT code, PBEsol+U relaxation (36 atoms, 24 k-points, spin-polarised, 5 steps): 23 s on 16 vCPUs (Intel Xeon).", "Our DFT code, PBEsol+U single point with band energies, 3 runs (36 atoms, 100 k-points, spin-polarised): from 20 s (bands at 7 k-points) to 44 s (bands at 19 k-points) on 16 vCPUs, summing to 98 s.", "Our DFT code, PBEsol+U DFPT Γ-point phonons, permittivity and Born charges with their ground state (36 atoms, 40 k-points, 160-point k-mesh for the field's response in a reduced basis, spin-polarised): 48 min on 16 vCPUs (AMD EPYC).", "Together these used 260 vCPU-hours."]}}